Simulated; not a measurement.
{"material": "Fd-3m LaPt₂(111) on P4₂/mnm MoO₂(101)", "family": "joints between two conductors", "design": {"substrate": "MoO2 P4_2/mnm", "film": "LaPt2", "fit": 1}, "method": "One abrupt interface between two stoichiometric slabs in vacuum, at 0 K, with the film strained to the substrate. Indices are on the axes of each space group's standard setting. Each crystal was relaxed beforehand in r²SCAN+rVV10 in VASP. The learned potential PET-MAD ranked its faces and endings, and with D3 chose the arrangement, and but for magnetic metals and some other magnets set the film's thinning and inner displacements and each slab's far face, which DFT holds as they are. r²SCAN+rVV10 in our DFT code (PAW, 480 eV, dipole correction) relaxed up to 6 Å on each side of the interface, and the same atoms of each slab alone, for up to three pairs of endings. The values are those of the pair with the highest work of separation less the cost of its two cuts, which is the potential's less what the bare slabs gain in DFT.", "check_against_measurements": {"summary": "The works were compared with published values for 30 pairs. The 6 pairs of solid elements, whose values rest on estimated surface energies, were 0.27 J/m² off (root mean square), but the 24 of a metal on a carbide, nitride or boride, mostly measured as liquid drops and then raised by 28% (the median by which the solid metals' calculated surface energies exceed their liquids' measured surface tensions), were 1.3 J/m² too high on average, and their differences hardly beat predicting none (1.15 against 1.26 J/m²). The work functions of 41 faces, nearly all of elements, were 0.31 eV off, and 0.11 eV too low on average. Works between other compounds, and the distance, are unchecked. About a fifth of the library was added after this comparison: most of its magnets, ordered alloys and semimetals, every crystal of over 24 atoms, and those with Pr, Nd or a noble gas.", "properties": {"work of separation": {"bar": "missed, with an error in a change of 1.18 J/m², against a bar of 0.45 and 1.44 for predicting no change", "least_change_taken_as_resolved": "1.45 J/m²"}, "contact potential": {"bar": "missed, with an error in a change of 0.41 eV, against a bar of 0.30 and 0.82 for predicting no change", "least_change_taken_as_resolved": "0.45 eV"}}}, "warnings": ["MoO₂ is taken to have no magnetic order, and so has no spin here, whether or not r²SCAN would give it a moment.", "Nothing tests how far the two crystals would react in time, or whether this interface could be grown. Other faces, endings or oxygen contents can give very different values."], "caution": "Some of these results are doubtful; see the notes after them.", "substrate": {"formula": "MoO2", "space_group": "P4_2/mnm", "lattice_lengths_A": [4.912, 4.912, 2.706], "face": "(101)", "cells_in_the_ending": 1, "outer_planes_before_relaxing": "O₂, Mo₂ at 0.7 Å, O₂ at 1.3 Å, O₂ at 2.4 Å", "on_the_relaxed_bare_face": "each element's outermost atom lies at a depth of 0.0 Å for O and 0.6 Å for Mo", "bare_work_function_eV": 4.52}, "film": {"formula": "LaPt2", "space_group": "Fd-3m", "lattice_lengths_A": [7.801, 7.801, 7.801], "face": "(111)", "cells_in_the_ending": 1, "outer_planes_before_relaxing": "La, Pt at 0.6 Å, La at 1.1 Å, Pt₃ at 2.8 Å", "on_the_relaxed_bare_face": "each element's outermost atom lies at a depth of 0.0 Å for La and 0.5 Å for Pt", "note": "The lattice lengths are the unstrained crystal's, and the bare levels the strained film's.", "bare_work_function_eV": 3.4}, "fit": "2 cells of LaPt₂(111) on 2 of MoO₂(101), with [10-1] along [10-1], in 55.1 Å² and 96 atoms; the film is strained by +2.8% and +1.7% in the plane and −1.8% along its normal", "values": {"work_of_separation_J_per_m2": 4.3, "shortest_distance_across_A": 2.33, "contact_potential_eV": -1.12}, "standard_errors": {}, "definitions": {"work_of_separation_J_per_m2": "The energy to part the interface into two relaxed slabs, with the film still strained.", "shortest_distance_across_A": "The shortest distance between an atom of the substrate and one of the film.", "contact_potential_eV": "The film's work function less the substrate's, on the bare faces that join."}, "search": ["the learned potential PET-MAD, with D3's dispersion, relaxed 30 placings of 3 pairs of endings, and has a work of separation of 4.41 J/m² for this one", "MoO₂ ends, before relaxing and in one cell of its face, in O₂, Mo₂ at 0.7 Å, O₂ at 1.3 Å, O₂ at 2.4 Å", "LaPt₂ ends, before relaxing and in one cell of its face, in La, Pt at 0.6 Å, La at 1.1 Å, Pt₃ at 2.8 Å"], "other_endings": [], "bonding": "shortest distance across 2.33 Å (La–O, the film's atom first); contacts within 1.17 times their covalent radii and 0.7 Å of both atoms' shortest: La–O 21.8 per nm² at 2.33–2.56 Å, Pt–Mo 7.3 per nm² at 2.48–3.02 Å, La–Mo 1.8 per nm² at 3.01 Å", "structure": {"cell_A": [[0.0, 5.608, 0.0], [-9.824, 0.0, 0.0], [0.0, 0.0, 38.4]], "symbols": "O O Mo Mo O O O O Mo Mo O O O O Mo Mo O O O O Mo Mo O O O O Mo Mo O O O O Mo Mo O O O O Mo Mo O O O O Mo Mo O O O O Mo Mo O O O O Mo Mo O O Pt Pt Pt La Pt La Pt Pt Pt La Pt La Pt Pt Pt La Pt La Pt Pt Pt La Pt La Pt Pt Pt La Pt La Pt Pt Pt La Pt La", "substrate_atoms": 60, "positions_from_the_learned_potential_A": [[-3.57, 4.23, 7.46], [-3.79, 1.42, 7.45], [-4.75, 5.45, 8.19], [-2.61, 2.65, 8.19], [-1.36, 1.13, 8.65], [-1.1, 3.93, 8.65], [-3.54, 3.06, 9.8], [-3.83, 0.26, 9.81], [-4.97, 4.3, 10.36], [-2.39, 1.49, 10.37], [-1.47, 5.44, 11.12], [-0.99, 2.63, 11.12], [-3.44, 1.47, 12.15], [-3.93, 4.27, 12.15], [-4.91, 2.61, 12.9], [-2.46, 5.41, 12.9], [-1.33, 3.91, 13.5], [-1.12, 1.1, 13.5], [-3.63, 0.14, 14.51], [-3.77, 2.95, 14.49], [-4.95, 1.47, 15.08], [-2.46, 4.25, 15.17], [-1.27, 2.86, 15.89], [-1.19, 0.05, 15.98], [-3.67, 4.01, 16.85], [-3.78, 1.34, 16.8], [-4.93, 5.44, 17.64], [-2.49, 5.51, 17.58], [-1.25, 4.08, 18.43], [-1.28, 1.36, 18.44], [-8.49, 4.23, 7.46], [-8.7, 1.42, 7.45], [-9.66, 5.45, 8.19], [-7.52, 2.65, 8.19], [-6.27, 1.13, 8.65], [-6.01, 3.93, 8.65], [-8.45, 3.06, 9.8], [-8.74, 0.26, 9.81], [-0.06, 4.3, 10.36], [-7.3, 1.49, 10.37], [-6.38, 5.44, 11.12], [-5.9, 2.63, 11.12], [-8.35, 1.47, 12.15], [-8.84, 4.27, 12.15], [0.0, 2.61, 12.9], [-7.37, 5.41, 12.9], [-6.24, 3.88, 13.49], [-6.05, 1.08, 13.49], [-8.51, 0.11, 14.5], [-8.64, 2.92, 14.51], [-9.81, 1.42, 15.18], [-7.33, 4.25, 15.08], [-6.26, 2.68, 16.01], [-6.0, 5.47, 15.92], [-8.45, 4.12, 16.85], [-8.58, 1.24, 16.88], [-0.06, 2.7, 17.48], [-7.42, 2.64, 17.8], [-6.16, 1.19, 18.47], [-6.12, 4.06, 18.49], [-2.58, 4.1, 30.94], [-2.59, 1.24, 30.94], [-0.06, 2.67, 30.95], [-0.11, 5.47, 30.04], [-1.73, 2.66, 28.82], [-3.37, 5.47, 28.36], [-0.89, 1.26, 26.68], [-0.9, 4.06, 26.67], [-3.35, 2.65, 26.67], [-3.36, 5.46, 24.99], [-0.1, 5.47, 24.5], [-1.7, 2.66, 23.95], [-9.02, 4.09, 22.33], [-9.01, 1.22, 22.32], [-1.67, 5.47, 22.24], [-1.37, 2.69, 20.52], [-3.47, 5.46, 20.07], [-9.19, 5.48, 18.72], [-7.49, 1.3, 30.94], [-7.5, 4.04, 30.94], [-4.98, 5.47, 30.95], [-5.03, 2.67, 30.04], [-6.64, 5.46, 28.82], [-8.28, 2.66, 28.36], [-5.8, 4.06, 26.68], [-5.81, 1.26, 26.67], [-8.27, 5.46, 26.67], [-8.27, 2.66, 24.99], [-4.99, 2.66, 24.49], [-6.61, 5.46, 23.96], [-4.09, 1.28, 22.31], [-4.08, 4.03, 22.31], [-6.59, 2.65, 22.27], [-6.31, 5.44, 20.55], [-8.35, 2.66, 20.12], [-4.2, 2.65, 18.74]], "relaxed_positions_A": [[-3.57, 4.23, 7.46], [-3.79, 1.42, 7.45], [-4.75, 5.45, 8.19], [-2.61, 2.65, 8.19], [-1.36, 1.13, 8.65], [-1.1, 3.93, 8.65], [-3.54, 3.06, 9.8], [-3.83, 0.26, 9.81], [-4.97, 4.3, 10.36], [-2.39, 1.49, 10.37], [-1.47, 5.44, 11.12], [-0.99, 2.63, 11.12], [-3.44, 1.47, 12.15], [-3.93, 4.27, 12.15], [-4.91, 2.61, 12.9], [-2.46, 5.41, 12.9], [-1.32, 3.89, 13.48], [-1.1, 1.1, 13.54], [-3.6, 0.18, 14.48], [-3.75, 2.97, 14.48], [-4.94, 1.48, 15.08], [-2.44, 4.26, 15.08], [-1.25, 2.89, 15.86], [-1.24, 0.01, 16.06], [-3.6, 4.19, 16.8], [-3.8, 1.33, 16.81], [-4.99, 5.48, 17.68], [-2.57, 5.59, 17.83], [-1.39, 4.09, 18.46], [-1.43, 1.49, 18.41], [-8.49, 4.23, 7.46], [-8.7, 1.42, 7.45], [-9.66, 5.45, 8.19], [-7.52, 2.65, 8.19], [-6.27, 1.13, 8.65], [-6.01, 3.93, 8.65], [-8.45, 3.06, 9.8], [-8.74, 0.26, 9.81], [-0.06, 4.3, 10.36], [-7.3, 1.49, 10.37], [-6.38, 5.44, 11.12], [-5.9, 2.63, 11.12], [-8.35, 1.47, 12.15], [-8.84, 4.27, 12.15], [0.0, 2.61, 12.9], [-7.37, 5.41, 12.9], [-6.24, 3.88, 13.49], [-6.03, 1.08, 13.5], [-8.53, 0.12, 14.5], [-8.65, 2.93, 14.5], [-9.82, 1.44, 15.22], [-7.32, 4.27, 15.09], [-6.23, 2.72, 15.96], [-6.01, 5.51, 15.88], [-8.44, 4.09, 16.83], [-8.58, 1.31, 16.89], [-0.14, 2.73, 17.54], [-7.44, 2.68, 17.86], [-6.2, 1.23, 18.45], [-6.18, 4.1, 18.43], [-2.71, 4.15, 30.94], [-2.71, 1.29, 30.94], [-0.19, 2.72, 30.95], [-0.24, 5.52, 30.04], [-1.85, 2.71, 28.83], [-3.5, 5.52, 28.36], [-1.02, 1.31, 26.68], [-1.03, 4.12, 26.67], [-3.48, 2.7, 26.67], [-3.49, 5.52, 24.99], [-0.23, 5.51, 24.51], [-1.82, 2.71, 23.95], [-9.14, 4.15, 22.33], [-9.14, 1.27, 22.33], [-1.78, 5.53, 22.27], [-1.48, 2.75, 20.58], [-3.51, 5.54, 20.18], [-9.32, 5.51, 18.59], [-7.62, 1.35, 30.94], [-7.62, 4.09, 30.94], [-5.1, 5.52, 30.95], [-5.15, 2.72, 30.04], [-6.77, 5.52, 28.83], [-8.41, 2.72, 28.36], [-5.93, 4.11, 26.68], [-5.94, 1.31, 26.67], [-8.39, 5.51, 26.67], [-8.4, 2.71, 24.99], [-5.15, 2.71, 24.51], [-6.73, 5.52, 23.94], [-4.24, 1.35, 22.35], [-4.23, 4.09, 22.35], [-6.7, 2.71, 22.27], [-6.45, 5.51, 20.54], [-8.42, 2.69, 20.13], [-4.22, 2.74, 18.66]], "largest_force_eV_per_A": 0.049}, "notes_on_the_results": {"warnings": ["The joined cell has rearranged, moving an atom of Mo in MoO₂ by 2.9 Å and an atom of La in LaPt₂ by 1.2 Å, and another search could end elsewhere.", "Alone, the slab of MoO₂ has rearranged, moving an atom of Mo by 2.3 Å, much as in the joined cell. Its bare levels are that slab's, and the work is measured against it.", "In the joined cell, through much of the slab of MoO₂, some distances between neighbours have changed by about 0.3 Å beyond any strain, so it may no longer have the structure that is named."]}, "run_times": ["structure search with the learned potential PET-MAD and D3 (96 atoms): 349 s on 16 vCPUs (AMD EPYC).", "r²SCAN+rVV10 relaxation of a slab in our DFT code, 3 runs (36 to 96 atoms): 46 to 317 s each on 16 vCPUs (AMD EPYC).", "r²SCAN+rVV10 single point of a slab in our DFT code, 3 runs (36 to 96 atoms): 39 to 149 s each on 16 vCPUs (AMD EPYC)."]}